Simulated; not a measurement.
{"formula": "Hf2Pt2GaBi", "space_group": "I-42d", "property": "elastic stiffness", "method": {"name": "r²SCAN, from the stresses under strains of about 1% with the atoms relaxed, at 0 K", "program": "dft", "known_error": "In our tests of r²SCAN on semiconductors and insulators without moments, the bulk modulus was typically 6% from the measured one (167 crystals), and the shear modulus 4%, mostly too high (57)."}, "notes": ["The constants are the independent ones, in Voigt's notation, with x along a and y in the plane of a and b.", "The first three moduli are a polycrystal's, as Hill's means of Reuss's and Voigt's bounds, and they give the sound speeds and the Debye temperature. The hydrostatic bulk modulus is a single crystal's, in the limit of zero pressure. The minimum conductivity is Cahill's estimate of what vibrations alone would carry in the same solid fully disordered, at high temperature, and isn't the crystal's.", "An elastically stable crystal can still have unstable vibrations.", "The values leave out spin–orbit coupling.", "The remaining notes are on the crystal's structure and ground state.", "In an intermetallic compound, boride, carbide or silicide of a transition metal, the gap in r²SCAN can be too wide as well as too narrow.", "With spin–orbit coupling a gap in r²SCAN is usually too narrow, so it needn't be nearer the real one than the gap without."], "values": {"bulk_modulus_GPa": 142, "shear_modulus_GPa": 60.5, "young_modulus_GPa": 159, "poisson_ratio": 0.31, "elastically_stable": true, "elastic_constants_GPa": {"C11": 206, "C12": 112, "C13": 109, "C33": 207, "C44": 70.4, "C66": 70.3}, "density_g_per_cm3": 13.5, "hydrostatic_bulk_modulus_GPa": 142, "bulk_modulus_bounds_GPa": [142, 142], "shear_modulus_bounds_GPa": [59.4, 61.5], "universal_anisotropy_index": 0.18, "bulk_over_shear_modulus": 2.35, "young_moduli_along_x_y_z_GPa": [129, 129, 131], "linear_compressibilities_along_x_y_z_per_TPa": [2.33, 2.33, 2.38], "longitudinal_sound_speed_km_per_s": 4.06, "transverse_sound_speed_km_per_s": 2.12, "mean_sound_speed_km_per_s": 2.37, "debye_temperature_K": 255, "minimum_lattice_thermal_conductivity_W_per_m_K": 0.61}, "structure": {"cell": {"a": 6.331, "c": 12.597}, "sites": [["Hf", "8c", 0, 0, 0.244], ["Pt", "8d", 0.2352, 0.25, 0.125], ["Ga", "4a", 0, 0, 0], ["Bi", "4b", 0, 0, 0.5]], "relaxed_in": "r²SCAN", "starting_structure": "a calculated one from the Open Quantum Materials Database"}, "ground_state": {"method": "r²SCAN", "program": "dft", "energy_above_hull_meV_per_atom": 9, "magnetic_order": "none"}, "run_times": {"this_property": ["r²SCAN relaxation in a fixed cell for the elastic constants, 5 runs (12 atoms, 200 k-points): from 12 s (1 step) to 97 s (4 steps) on 16 vCPUs, summing to 3.8 min."]}}